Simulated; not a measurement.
{"material": "Ti on diamond(110)", "family": "contacts to diamond", "design": {"semiconductor": "diamond", "face": "(110)", "contact": "Ti", "termination": null}, "name": "Ti on diamond(110)", "semiconductor": "diamond", "semiconductor_face": "(110)", "contact": "Ti", "contact_structure": "hcp", "contact_space_group": "P6_3/mmc", "spin": "none, so any magnetic order is left out", "terminating_element": null, "segregated_element": null, "method": "Periodic cells of alternating semiconductor and contact, each with two interfaces and its own orientation of the contact, which takes the strain. The learned potential PET-MAD chose each cell's endings and arrangement. Our DFT code then relaxed all but the semiconductor's middle in r²SCAN (PAW, 480 eV). A barrier joins r²SCAN's Fermi level to the bulk's HSE06 band edges through the electrostatic potential in that middle, with spin–orbit coupling in the valence edge. It and the interface energy are means of the cell's two interfaces. The interface energy is against the bulk semiconductor and the strained contact, whose strain energy is the learned potential's, at the chemical potentials given, and against the pure element for any added atoms. A relaxation has settled once its forces are under 0.12 eV/Å and the next step promises under 0.03 eV, or once they are under 0.35 eV/Å and two steps have gained under 0.03 eV.", "check_against_measurements": {"summary": "This method failed its comparison with measurements on such contacts. Against published hole barriers of 38 contacts on bare or terminated diamond, it was 0.62 eV off (root mean square), and 0.31 eV too high on average. The difference between two contacts or terminations was 0.66 eV off, which ties with the 0.67 eV of predicting none. Compounds and interface energies are unchecked. That comparison came before terminated faces were made to keep their order, and a rerun of most of those cases was no better. The calculated gap is 5.30 eV, against a measured 5.47 (as quoted by Baumann and Nemanich, Journal of Applied Physics 83, 2072, 1998). So these values are this method's, and aren't known to be a real contact's.", "properties": {}}, "notes": ["every interface is clean and at 0 K; the search lets the outer 3 to 4 Å of each crystal mix, which for a reactive metal can take up most or all of the contact, as that may be only 11 Å thick", "the search is short and can miss the lowest arrangement, and the barriers have no image lowering or band bending", "the k-mesh is shifted to leave out the zone's centre, so states at a band's very edge aren't sampled; a negative barrier means that the Fermi level lies in the band, and its size is rough", "VASP supplied the band edges' small steps from the k-mesh to the true extrema, and the spin–orbit shift"], "electron_barrier_eV": 4.4, "hole_barrier_eV": 0.9, "hse06_band_gap_eV": 5.3, "interface_energy_J_per_m2": 1.96, "values_are": "means over the cells", "cells_without_a_result": 0, "barrier_standard_error_eV": 0.07, "barrier_standard_error_is": "from the 0.14 eV by which such a contact's cells usually scatter", "chemical_potentials_against_the_elements_eV": {"C": 0.0, "Ti": 0.0}, "cells": [{"contact_face": "(0001)", "contact_strains_percent": [4.0, -0.9], "area_angstrom2": 53.8, "formula": "C144Ti42", "electron_barrier_eV": 4.38, "hole_barrier_eV": 0.91, "interface_energy_J_per_m2": 2.01, "k_mesh": [6, 4, 1], "largest_force_eV_per_angstrom": 0.204, "relaxation_settled": true, "thickest_mixed_layer_angstrom": 0.0, "contact_atoms": 42, "contact_atoms_over_3.6_angstrom_from_the_semiconductors": 28, "structure_from_the_learned_potential": {"lattice_angstrom": [[-5.035, 0.0, 0.0], [-2.518, -10.682, 0.0], [1.797, 5.005, 28.992]], "species": ["Ti", "Ti", "Ti", "Ti", "Ti", "Ti", "Ti", "Ti", "Ti", "Ti", "Ti", "Ti", "Ti", "Ti", "C", "C", "C", "C", "C", "C", "C", "C", "C", "C", "C", "C", "C", "C", "C", "C", "C", "C", "C", "C", "C", "C", "C", "C", "C", "C", "C", "C", "C", "C", "C", "C", "C", "C", "C", "C", "C", "C", "C", "C", "C", "C", "C", "C", "C", "C", "C", "C", "C", "C", "C", "C", "C", "C", "C", "C", "C", "C", "C", "C", "C", "C", "C", "C", "C", "C", "C", "C", "C", "C", "C", "C", "C", "C", "C", "C", "C", "C", "C", "C", "C", "C", "C", "C", "C", "C", "C", "C", "C", "C", "C", "C", "C", "C", "C", "C", "C", "C", "C", "C", "C", "C", "C", "C", "C", "C", "C", "C", "C", "C", "C", "C", "C", "C", "C", "C", "C", "C", "C", "C", "C", "C", "C", "C", "C", "C", "C", "C", "C", "C", "C", "C", "C", "C", "C", "C", "C", "C", "C", "C", "C", "C", "C", "C", "Ti", "Ti", "Ti", "Ti", "Ti", "Ti", "Ti", "Ti", "Ti", "Ti", "Ti", "Ti", "Ti", "Ti", "Ti", "Ti", "Ti", "Ti", "Ti", "Ti", "Ti", "Ti", "Ti", "Ti", "Ti", "Ti", "Ti", "Ti"], "cartesian_positions_angstrom": [[-1.733, -6.466, -11.037], [-6.773, -9.545, -11.038], [-1.747, -3.436, -11.041], [-4.36, -1.894, -11.023], [-1.739, -0.269, -11.02], [-4.314, -7.871, -10.966], [-4.345, -4.859, -10.91], [-2.463, -1.852, -8.803], [-2.466, -5.06, -8.772], [-2.439, -8.138, -8.769], [-4.964, -9.427, -8.67], [-4.872, -0.217, -8.665], [-4.988, -3.135, -8.63], [-5.005, -6.27, -8.547], [-3.79, -1.736, -6.938], [-1.251, -1.744, -6.934], [-5.043, -8.02, -6.929], [-5.045, -4.485, -6.926], [-2.525, -0.889, -6.915], [-3.776, -5.323, -6.909], [-3.756, -8.861, -6.907], [-6.307, -8.877, -6.907], [-1.266, -5.322, -6.899], [-2.525, -4.482, -6.848], [-5.045, -0.91, -6.811], [-2.512, -8.034, -6.802], [-5.031, -10.668, -5.688], [-3.773, -2.685, -5.682], [-1.261, -2.683, -5.678], [-5.04, -7.112, -5.675], [-3.77, -9.797, -5.666], [-5.035, -3.556, -5.68], [-2.516, -3.55, -5.666], [-6.296, -9.802, -5.671], [-3.771, -6.249, -5.662], [-6.301, -6.237, -5.655], [-2.513, -7.111, -5.64], [-7.549, -10.677, -5.626], [-2.514, -0.891, -4.416], [-5.037, -8.011, -4.408], [-3.77, -1.785, -4.41], [-6.295, -5.34, -4.401], [-1.255, -1.781, -4.41], [-3.772, -8.898, -4.402], [-3.782, -5.342, -4.41], [-2.521, -4.446, -4.397], [-6.288, -8.912, -4.407], [-5.04, -4.445, -4.406], [-2.506, -8.004, -4.387], [-5.028, -0.89, -4.385], [0.0, 0.0, -3.147], [-1.259, -2.67, -3.147], [-2.518, -7.121, -3.147], [-3.777, -9.792, -3.147], [-2.518, 0.0, -3.147], [-3.777, -2.67, -3.147], [-5.036, -7.121, -3.147], [-6.294, -9.792, -3.147], [-5.036, -3.561, -3.147], [-6.294, -6.231, -3.147], [-2.518, -3.561, -3.147], [-3.777, -6.231, -3.147], [-6.294, -8.902, -1.888], [-5.036, -0.89, -1.888], [-1.259, -5.341, -1.888], [-2.518, -8.011, -1.888], [-3.777, -8.902, -1.888], [-2.518, -0.89, -1.888], [-3.777, -5.341, -1.888], [-5.036, -8.011, -1.888], [-3.777, -1.78, -1.888], [-5.036, -4.451, -1.888], [-1.259, -1.78, -1.888], [-2.518, -4.451, -1.888], [-5.036, -7.121, -0.629], [-6.294, -9.792, -0.629], [-5.036, -3.561, -0.629], [-6.294, -6.231, -0.629], [-2.518, -7.121, -0.629], [-3.777, -9.792, -0.629], [-2.518, -3.561, -0.629], [-3.777, -6.231, -0.629], [-2.518, 0.0, -0.629], [-3.777, -2.67, -0.629], [0.0, 0.0, -0.629], [-1.259, -2.67, -0.629], [-3.777, -5.341, 0.629], [-5.036, -8.011, 0.629], [-3.777, -1.78, 0.629], [-5.036, -4.451, 0.629], [-6.294, -5.341, 0.629], [-2.518, -8.011, 0.629], [-1.259, -1.78, 0.629], [-2.518, -4.451, 0.629], [-3.777, -8.902, 0.629], [-2.518, -0.89, 0.629], [-6.294, -8.902, 0.629], [-5.036, -0.89, 0.629], [-2.518, -3.561, 1.888], [-3.777, -6.231, 1.888], [-2.518, 0.0, 1.888], [-3.777, -2.67, 1.888], [-5.036, -3.561, 1.888], [-6.294, -6.231, 1.888], [0.0, 0.0, 1.888], [-1.259, -2.67, 1.888], [-2.518, -7.121, 1.888], [-3.777, -9.792, 1.888], [-5.036, -7.121, 1.888], [-6.294, -9.792, 1.888], [-1.259, -1.78, 3.147], [-2.518, -4.451, 3.147], [-3.777, -8.902, 3.147], [-2.518, -0.89, 3.147], [-3.777, -1.78, 3.147], [-5.036, -4.451, 3.147], [-6.294, -8.902, 3.147], [-5.036, -0.89, 3.147], [-1.259, -5.341, 3.147], [-2.518, -8.011, 3.147], [-3.777, -5.341, 3.147], [-5.036, -8.011, 3.147], [-5.034, -7.129, 4.377], [-5.036, -10.691, 4.393], [-6.301, -9.787, 4.403], [-5.037, -0.003, 4.402], [-3.776, -9.79, 4.4], [-2.522, -3.57, 4.404], [-5.036, -3.564, 4.415], [-6.295, -6.231, 4.412], [-3.775, -2.666, 4.407], [-1.266, -2.667, 4.405], [-2.524, -7.116, 4.414], [-3.779, -6.221, 4.416], [-5.04, -8.023, 5.623], [-6.292, -8.893, 5.662], [-2.519, -0.897, 5.649], [-3.781, -8.886, 5.654], [-3.774, -1.76, 5.663], [-1.268, -1.765, 5.665], [-5.038, -0.891, 5.673], [-5.042, -4.453, 5.688], [-1.264, -5.328, 5.688], [-2.515, -8.024, 5.679], [-2.523, -4.455, 5.687], [-3.783, -5.323, 5.692], [-5.051, -7.102, 6.782], [-5.032, -10.654, 6.818], [-2.511, -3.52, 6.872], [-6.288, -9.827, 6.89], [-3.791, -9.817, 6.897], [-5.035, -3.512, 6.912], [-3.777, -2.686, 6.904], [-1.259, -2.679, 6.916], [-2.518, -7.133, 6.927], [-6.292, -6.27, 6.938], [-7.556, -10.664, 6.928], [-3.803, -6.283, 6.936], [-5.065, -1.636, 8.526], [-2.557, -9.084, 8.609], [-5.116, -4.68, 8.677], [-5.115, -7.442, 8.709], [-2.564, -6.022, 8.783], [-5.106, -10.337, 8.773], [-2.563, -2.835, 8.787], [-3.23, -10.643, 10.92], [-5.726, -2.964, 10.934], [-3.297, -7.598, 11.025], [-3.305, -1.374, 11.026], [-3.299, -4.456, 11.059], [-5.773, -5.964, 11.066], [-5.839, -9.0, 11.064], [-2.522, -9.083, 13.34], [-5.024, -7.521, 13.357], [-2.517, -6.026, 13.345], [-5.021, -1.429, 13.316], [-5.005, -10.574, 13.328], [-5.029, -4.456, 13.348], [-2.482, -2.941, 13.336], [-5.785, -9.075, 15.658], [-3.265, -7.515, 15.678], [-5.782, -6.009, 15.658], [-3.264, -1.406, 15.667], [-3.296, -10.596, 15.652], [-3.256, -4.449, 15.662], [-0.754, -2.962, 15.663]]}, "structure_relaxed_in_r2scan": {"lattice_angstrom": [[-5.035, 0.0, 0.0], [-2.518, -10.682, 0.0], [1.629, 4.964, 28.766]], "species": ["Ti", "Ti", "Ti", "Ti", "Ti", "Ti", "Ti", "Ti", "Ti", "Ti", "Ti", "Ti", "Ti", "Ti", "C", "C", "C", "C", "C", "C", "C", "C", "C", "C", "C", "C", "C", "C", "C", "C", "C", "C", "C", "C", "C", "C", "C", "C", "C", "C", "C", "C", "C", "C", "C", "C", "C", "C", "C", "C", "C", "C", "C", "C", "C", "C", "C", "C", "C", "C", "C", "C", "C", "C", "C", "C", "C", "C", "C", "C", "C", "C", "C", "C", "C", "C", "C", "C", "C", "C", "C", "C", "C", "C", "C", "C", "C", "C", "C", "C", "C", "C", "C", "C", "C", "C", "C", "C", "C", "C", "C", "C", "C", "C", "C", "C", "C", "C", "C", "C", "C", "C", "C", "C", "C", "C", "C", "C", "C", "C", "C", "C", "C", "C", "C", "C", "C", "C", "C", "C", "C", "C", "C", "C", "C", "C", "C", "C", "C", "C", "C", "C", "C", "C", "C", "C", "C", "C", "C", "C", "C", "C", "C", "C", "C", "C", "C", "C", "Ti", "Ti", "Ti", "Ti", "Ti", "Ti", "Ti", "Ti", "Ti", "Ti", "Ti", "Ti", "Ti", "Ti", "Ti", "Ti", "Ti", "Ti", "Ti", "Ti", "Ti", "Ti", "Ti", "Ti", "Ti", "Ti", "Ti", "Ti"], "cartesian_positions_angstrom": [[-1.665, -6.463, -10.96], [-6.662, -9.532, -10.987], [-1.662, -3.408, -10.949], [-4.274, -1.91, -11.029], [-1.662, -0.242, -10.937], [-4.264, -7.863, -10.891], [-4.304, -4.862, -10.907], [-2.432, -1.864, -8.795], [-2.465, -5.041, -8.806], [-2.408, -8.191, -8.768], [-4.949, -9.472, -8.616], [-4.866, -0.307, -8.682], [-4.938, -3.163, -8.647], [-4.988, -6.274, -8.492], [-3.792, -1.735, -6.942], [-1.232, -1.73, -6.943], [-5.038, -8.032, -6.944], [-5.038, -4.503, -6.948], [-2.524, -0.868, -6.933], [-3.766, -5.336, -6.904], [-3.75, -8.874, -6.889], [-6.303, -8.881, -6.885], [-1.266, -5.333, -6.905], [-2.524, -4.465, -6.877], [-5.033, -0.891, -6.794], [-2.518, -8.022, -6.816], [-5.032, -10.665, -5.684], [-3.778, -2.677, -5.695], [-1.255, -2.673, -5.696], [-5.033, -7.109, -5.677], [-3.77, -9.793, -5.665], [-5.035, -3.556, -5.689], [-2.515, -3.542, -5.696], [-6.293, -9.793, -5.662], [-3.769, -6.237, -5.669], [-6.297, -6.235, -5.671], [-2.514, -7.103, -5.65], [-7.549, -10.661, -5.63], [-2.516, -0.891, -4.42], [-5.034, -8.01, -4.414], [-3.776, -1.779, -4.412], [-6.294, -5.336, -4.406], [-1.257, -1.778, -4.411], [-3.776, -8.896, -4.4], [-3.777, -5.335, -4.406], [-2.517, -4.444, -4.411], [-6.291, -8.896, -4.398], [-5.036, -4.448, -4.417], [-2.516, -8.005, -4.397], [-5.034, -0.887, -4.392], [0.0, 0.0, -3.147], [-1.259, -2.67, -3.147], [-2.518, -7.121, -3.147], [-3.777, -9.792, -3.147], [-2.518, 0.0, -3.147], [-3.777, -2.67, -3.147], [-5.036, -7.121, -3.147], [-6.294, -9.792, -3.147], [-5.036, -3.561, -3.147], [-6.294, -6.231, -3.147], [-2.518, -3.561, -3.147], [-3.777, -6.231, -3.147], [-6.294, -8.902, -1.888], [-5.036, -0.89, -1.888], [-1.259, -5.341, -1.888], [-2.518, -8.011, -1.888], [-3.777, -8.902, -1.888], [-2.518, -0.89, -1.888], [-3.777, -5.341, -1.888], [-5.036, -8.011, -1.888], [-3.777, -1.78, -1.888], [-5.036, -4.451, -1.888], [-1.259, -1.78, -1.888], [-2.518, -4.451, -1.888], [-5.036, -7.121, -0.629], [-6.294, -9.792, -0.629], [-5.036, -3.561, -0.629], [-6.294, -6.231, -0.629], [-2.518, -7.121, -0.629], [-3.777, -9.792, -0.629], [-2.518, -3.561, -0.629], [-3.777, -6.231, -0.629], [-2.518, 0.0, -0.629], [-3.777, -2.67, -0.629], [0.0, 0.0, -0.629], [-1.259, -2.67, -0.629], [-3.777, -5.341, 0.629], [-5.036, -8.011, 0.629], [-3.777, -1.78, 0.629], [-5.036, -4.451, 0.629], [-6.294, -5.341, 0.629], [-2.518, -8.011, 0.629], [-1.259, -1.78, 0.629], [-2.518, -4.451, 0.629], [-3.777, -8.902, 0.629], [-2.518, -0.89, 0.629], [-6.294, -8.902, 0.629], [-5.036, -0.89, 0.629], [-2.518, -3.561, 1.888], [-3.777, -6.231, 1.888], [-2.518, 0.0, 1.888], [-3.777, -2.67, 1.888], [-5.036, -3.561, 1.888], [-6.294, -6.231, 1.888], [0.0, 0.0, 1.888], [-1.259, -2.67, 1.888], [-2.518, -7.121, 1.888], [-3.777, -9.792, 1.888], [-5.036, -7.121, 1.888], [-6.294, -9.792, 1.888], [-1.259, -1.78, 3.147], [-2.518, -4.451, 3.147], [-3.777, -8.902, 3.147], [-2.518, -0.89, 3.147], [-3.777, -1.78, 3.147], [-5.036, -4.451, 3.147], [-6.294, -8.902, 3.147], [-5.036, -0.89, 3.147], [-1.259, -5.341, 3.147], [-2.518, -8.011, 3.147], [-3.777, -5.341, 3.147], [-5.036, -8.011, 3.147], [-5.035, -7.12, 4.386], [-5.034, -10.684, 4.397], [-6.295, -9.795, 4.402], [-5.034, 0.002, 4.411], [-3.774, -9.793, 4.404], [-2.516, -3.561, 4.411], [-5.034, -3.56, 4.413], [-6.292, -6.226, 4.414], [-3.775, -2.67, 4.413], [-1.257, -2.668, 4.413], [-2.516, -7.114, 4.415], [-3.776, -6.229, 4.412], [-5.039, -8.027, 5.624], [-6.292, -8.894, 5.661], [-2.514, -0.9, 5.658], [-3.781, -8.892, 5.665], [-3.767, -1.77, 5.682], [-1.258, -1.767, 5.68], [-5.03, -0.894, 5.679], [-5.031, -4.449, 5.682], [-1.253, -5.327, 5.694], [-2.518, -8.021, 5.676], [-2.516, -4.463, 5.696], [-3.778, -5.333, 5.695], [-5.036, -7.114, 6.778], [-5.028, -10.666, 6.836], [-2.506, -3.548, 6.89], [-6.28, -9.807, 6.881], [-3.792, -9.807, 6.888], [-5.028, -3.519, 6.932], [-3.765, -2.684, 6.92], [-1.26, -2.678, 6.914], [-2.508, -7.14, 6.935], [-6.274, -6.27, 6.93], [-7.545, -10.642, 6.95], [-3.802, -6.281, 6.932], [-5.058, -1.663, 8.477], [-2.574, -9.122, 8.59], [-5.16, -4.734, 8.681], [-5.137, -7.521, 8.692], [-2.596, -6.06, 8.759], [-5.107, -10.378, 8.786], [-2.55, -2.897, 8.819], [-3.25, -10.729, 10.881], [-5.735, -3.01, 10.92], [-3.358, -7.663, 10.936], [-3.354, -1.433, 10.936], [-3.35, -4.549, 10.954], [-5.833, -6.022, 11.029], [-5.912, -9.043, 11.005], [-2.616, -9.111, 13.272], [-5.084, -7.564, 13.257], [-2.599, -6.071, 13.266], [-5.082, -1.45, 13.266], [-5.077, -10.655, 13.216], [-5.094, -4.476, 13.294], [-2.554, -2.99, 13.238], [-5.859, -9.159, 15.466], [-3.305, -7.565, 15.534], [-5.849, -6.044, 15.523], [-3.327, -1.481, 15.502], [-3.361, -10.628, 15.517], [-3.305, -4.492, 15.492], [-0.826, -2.973, 15.544]]}}, {"contact_face": "(0001)", "contact_strains_percent": [-0.9, -2.9], "area_angstrom2": 35.9, "formula": "C96Ti30", "electron_barrier_eV": 4.42, "hole_barrier_eV": 0.88, "interface_energy_J_per_m2": 1.99, "k_mesh": [6, 4, 1], "largest_force_eV_per_angstrom": 0.333, "relaxation_settled": true, "thickest_mixed_layer_angstrom": 0.0, "contact_atoms": 30, "contact_atoms_over_3.6_angstrom_from_the_semiconductors": 20, "structure_from_the_learned_potential": {"lattice_angstrom": [[-5.035, 0.0, 0.0], [-2.518, -7.121, 0.0], [-2.278, -0.352, 29.342]], "species": ["Ti", "Ti", "Ti", "Ti", "Ti", "Ti", "Ti", "Ti", "Ti", "Ti", "C", "C", "C", "C", "C", "C", "C", "C", "C", "C", "C", "C", "C", "C", "C", "C", "C", "C", "C", "C", "C", "C", "C", "C", "C", "C", "C", "C", "C", "C", "C", "C", "C", "C", "C", "C", "C", "C", "C", "C", "C", "C", "C", "C", "C", "C", "C", "C", "C", "C", "C", "C", "C", "C", "C", "C", "C", "C", "C", "C", "C", "C", "C", "C", "C", "C", "C", "C", "C", "C", "C", "C", "C", "C", "C", "C", "C", "C", "C", "C", "C", "C", "C", "C", "C", "C", "C", "C", "C", "C", "C", "C", "C", "C", "C", "C", "Ti", "Ti", "Ti", "Ti", "Ti", "Ti", "Ti", "Ti", "Ti", "Ti", "Ti", "Ti", "Ti", "Ti", "Ti", "Ti", "Ti", "Ti", "Ti", "Ti"], "cartesian_positions_angstrom": [[-2.851, -4.274, -11.141], [-0.287, 0.024, -11.127], [-5.338, -2.876, -11.12], [-5.354, -5.773, -11.074], [-2.888, -1.469, -11.059], [-1.198, -1.288, -8.83], [-6.264, -4.259, -8.792], [-3.769, -5.64, -8.728], [-3.717, -2.984, -8.697], [-3.748, -0.091, -8.622], [-5.009, -4.497, -6.945], [-2.529, -4.488, -6.944], [-6.294, -5.348, -6.936], [-3.778, -1.72, -6.929], [-2.505, -0.895, -6.918], [-5.043, -0.896, -6.911], [-1.259, -1.748, -6.866], [-3.766, -5.323, -6.791], [-5.029, -3.544, -5.697], [-2.511, -3.54, -5.694], [-3.771, -2.67, -5.692], [-6.286, -6.242, -5.69], [-1.252, -2.676, -5.68], [-5.023, -7.11, -5.661], [-2.52, -7.104, -5.663], [-3.772, -6.243, -5.63], [-2.513, -4.449, -4.414], [-5.028, -4.45, -4.414], [-6.286, -5.337, -4.414], [-3.776, -1.783, -4.407], [-2.514, -0.895, -4.403], [-5.026, -0.888, -4.409], [-1.252, -1.781, -4.4], [-3.768, -5.343, -4.384], [-5.036, -3.561, -3.147], [-6.294, -6.231, -3.147], [-2.518, -3.561, -3.147], [-3.777, -6.231, -3.147], [-2.518, 0.0, -3.147], [-3.777, -2.67, -3.147], [0.0, 0.0, -3.147], [-1.259, -2.67, -3.147], [-3.777, -1.78, -1.888], [-5.036, -4.451, -1.888], [-1.259, -1.78, -1.888], [-2.518, -4.451, -1.888], [-3.777, -5.341, -1.888], [-2.518, -0.89, -1.888], [-6.294, -5.341, -1.888], [-5.036, -0.89, -1.888], [-2.518, 0.0, -0.629], [-3.777, -2.67, -0.629], [0.0, 0.0, -0.629], [-1.259, -2.67, -0.629], [-2.518, -3.561, -0.629], [-3.777, -6.231, -0.629], [-5.036, -3.561, -0.629], [-6.294, -6.231, -0.629], [-3.777, -5.341, 0.629], [-2.518, -0.89, 0.629], [-6.294, -5.341, 0.629], [-5.036, -0.89, 0.629], [-1.259, -1.78, 0.629], [-2.518, -4.451, 0.629], [-3.777, -1.78, 0.629], [-5.036, -4.451, 0.629], [-2.518, -3.561, 1.888], [-3.777, -6.231, 1.888], [-5.036, -3.561, 1.888], [-6.294, -6.231, 1.888], [0.0, 0.0, 1.888], [-1.259, -2.67, 1.888], [-2.518, 0.0, 1.888], [-3.777, -2.67, 1.888], [-1.259, -1.78, 3.147], [-2.518, -4.451, 3.147], [-3.777, -1.78, 3.147], [-5.036, -4.451, 3.147], [-6.294, -5.341, 3.147], [-5.036, -0.89, 3.147], [-3.777, -5.341, 3.147], [-2.518, -0.89, 3.147], [-5.047, -7.122, 4.38], [-2.526, -3.568, 4.404], [-1.264, -2.677, 4.405], [-2.525, -7.118, 4.411], [-5.042, -3.563, 4.409], [-6.303, -6.23, 4.413], [-3.786, -2.672, 4.407], [-3.79, -6.232, 4.412], [-2.522, -0.9, 5.624], [-1.273, -1.77, 5.662], [-3.77, -1.766, 5.665], [-2.537, -4.466, 5.682], [-5.041, -0.905, 5.68], [-5.055, -4.458, 5.688], [-6.315, -5.329, 5.693], [-3.797, -5.329, 5.692], [-5.048, -7.108, 6.79], [-2.522, -3.535, 6.866], [-3.774, -2.683, 6.909], [-1.276, -2.683, 6.912], [-5.039, -3.506, 6.923], [-5.045, -0.013, 6.93], [-6.29, -6.28, 6.939], [-3.808, -6.281, 6.939], [-5.072, -1.876, 8.614], [-5.112, -4.76, 8.693], [-2.548, -0.294, 8.728], [-2.559, -6.043, 8.789], [-2.58, -3.068, 8.828], [-5.945, -3.244, 11.066], [-0.965, -0.429, 11.076], [-3.5, -4.649, 11.12], [-3.516, -1.753, 11.13], [-5.979, -6.05, 11.144], [-2.602, -6.092, 13.479], [-5.119, -4.647, 13.496], [-2.594, -3.228, 13.479], [-5.116, -1.809, 13.488], [-2.594, -0.377, 13.487], [-5.999, -6.069, 15.861], [-3.467, -4.666, 15.857], [-5.991, -3.217, 15.843], [-3.482, -1.804, 15.867], [-0.954, -0.384, 15.855]]}, "structure_relaxed_in_r2scan": {"lattice_angstrom": [[-5.035, 0.0, 0.0], [-2.518, -7.121, 0.0], [-2.278, -0.353, 29.172]], "species": ["Ti", "Ti", "Ti", "Ti", "Ti", "Ti", "Ti", "Ti", "Ti", "Ti", "C", "C", "C", "C", "C", "C", "C", "C", "C", "C", "C", "C", "C", "C", "C", "C", "C", "C", "C", "C", "C", "C", "C", "C", "C", "C", "C", "C", "C", "C", "C", "C", "C", "C", "C", "C", "C", "C", "C", "C", "C", "C", "C", "C", "C", "C", "C", "C", "C", "C", "C", "C", "C", "C", "C", "C", "C", "C", "C", "C", "C", "C", "C", "C", "C", "C", "C", "C", "C", "C", "C", "C", "C", "C", "C", "C", "C", "C", "C", "C", "C", "C", "C", "C", "C", "C", "C", "C", "C", "C", "C", "C", "C", "C", "C", "C", "Ti", "Ti", "Ti", "Ti", "Ti", "Ti", "Ti", "Ti", "Ti", "Ti", "Ti", "Ti", "Ti", "Ti", "Ti", "Ti", "Ti", "Ti", "Ti", "Ti"], "cartesian_positions_angstrom": [[-2.815, -4.354, -11.087], [-0.232, -0.044, -11.051], [-5.304, -2.963, -11.022], [-5.313, -5.841, -10.963], [-2.894, -1.533, -10.965], [-1.178, -1.405, -8.837], [-6.252, -4.346, -8.784], [-3.727, -5.776, -8.686], [-3.709, -3.083, -8.702], [-3.732, -0.138, -8.562], [-5.015, -4.497, -6.935], [-2.538, -4.488, -6.93], [-6.304, -5.361, -6.936], [-3.778, -1.706, -6.954], [-2.49, -0.884, -6.894], [-5.052, -0.88, -6.891], [-1.257, -1.762, -6.86], [-3.776, -5.331, -6.773], [-5.032, -3.552, -5.695], [-2.526, -3.552, -5.69], [-3.78, -2.666, -5.7], [-6.298, -6.242, -5.68], [-1.262, -2.691, -5.689], [-5.03, -7.115, -5.653], [-2.53, -7.115, -5.652], [-3.778, -6.249, -5.62], [-2.522, -4.452, -4.408], [-5.035, -4.45, -4.41], [-6.296, -5.341, -4.415], [-3.785, -1.783, -4.415], [-2.524, -0.9, -4.401], [-5.044, -0.9, -4.401], [-1.266, -1.792, -4.408], [-3.78, -5.342, -4.389], [-5.036, -3.561, -3.147], [-6.294, -6.231, -3.147], [-2.518, -3.561, -3.147], [-3.777, -6.231, -3.147], [-2.518, 0.0, -3.147], [-3.777, -2.67, -3.147], [0.0, 0.0, -3.147], [-1.259, -2.67, -3.147], [-3.777, -1.78, -1.888], [-5.036, -4.451, -1.888], [-1.259, -1.78, -1.888], [-2.518, -4.451, -1.888], [-3.777, -5.341, -1.888], [-2.518, -0.89, -1.888], [-6.294, -5.341, -1.888], [-5.036, -0.89, -1.888], [-2.518, 0.0, -0.629], [-3.777, -2.67, -0.629], [0.0, 0.0, -0.629], [-1.259, -2.67, -0.629], [-2.518, -3.561, -0.629], [-3.777, -6.231, -0.629], [-5.036, -3.561, -0.629], [-6.294, -6.231, -0.629], [-3.777, -5.341, 0.629], [-2.518, -0.89, 0.629], [-6.294, -5.341, 0.629], [-5.036, -0.89, 0.629], [-1.259, -1.78, 0.629], [-2.518, -4.451, 0.629], [-3.777, -1.78, 0.629], [-5.036, -4.451, 0.629], [-2.518, -3.561, 1.888], [-3.777, -6.231, 1.888], [-5.036, -3.561, 1.888], [-6.294, -6.231, 1.888], [0.0, 0.0, 1.888], [-1.259, -2.67, 1.888], [-2.518, 0.0, 1.888], [-3.777, -2.67, 1.888], [-1.259, -1.78, 3.147], [-2.518, -4.451, 3.147], [-3.777, -1.78, 3.147], [-5.036, -4.451, 3.147], [-6.294, -5.341, 3.147], [-5.036, -0.89, 3.147], [-3.777, -5.341, 3.147], [-2.518, -0.89, 3.147], [-5.035, -7.122, 4.39], [-2.51, -3.569, 4.407], [-1.248, -2.682, 4.401], [-2.518, -7.12, 4.415], [-5.028, -3.569, 4.419], [-6.29, -6.23, 4.407], [-3.772, -2.682, 4.4], [-3.78, -6.232, 4.41], [-2.517, -0.912, 5.616], [-1.267, -1.777, 5.653], [-3.765, -1.778, 5.653], [-2.515, -4.471, 5.685], [-5.034, -0.905, 5.678], [-5.029, -4.452, 5.701], [-6.287, -5.335, 5.694], [-3.776, -5.337, 5.696], [-5.034, -7.119, 6.772], [-2.516, -3.548, 6.862], [-3.758, -2.667, 6.891], [-1.286, -2.668, 6.893], [-5.032, -3.49, 6.954], [-5.024, -0.026, 6.936], [-6.271, -6.275, 6.93], [-3.796, -6.284, 6.934], [-5.081, -1.918, 8.556], [-5.106, -4.867, 8.698], [-2.564, -0.429, 8.689], [-2.558, -6.124, 8.782], [-2.6, -3.183, 8.839], [-5.913, -3.32, 10.963], [-0.99, -0.501, 10.966], [-3.513, -4.749, 11.018], [-3.547, -1.825, 11.055], [-5.999, -6.138, 11.088], [-2.609, -6.151, 13.43], [-5.106, -4.713, 13.435], [-2.594, -3.293, 13.396], [-5.102, -1.861, 13.43], [-2.589, -0.453, 13.401], [-5.994, -6.151, 15.786], [-3.441, -4.724, 15.741], [-5.994, -3.28, 15.718], [-3.47, -1.88, 15.773], [-0.951, -0.435, 15.748]]}}, {"contact_face": "(0001)", "contact_strains_percent": [6.2, -5.7], "area_angstrom2": 44.8, "formula": "C120Ti36", "electron_barrier_eV": 4.43, "hole_barrier_eV": 0.87, "interface_energy_J_per_m2": 1.98, "k_mesh": [4, 4, 1], "largest_force_eV_per_angstrom": 0.322, "relaxation_settled": true, "thickest_mixed_layer_angstrom": 0.0, "contact_atoms": 36, "contact_atoms_over_3.6_angstrom_from_the_semiconductors": 24, "structure_from_the_learned_potential": {"lattice_angstrom": [[-5.035, 3.561, 0.0], [-2.518, -7.121, 0.0], [1.641, -0.902, 29.052]], "species": ["Ti", "Ti", "Ti", "Ti", "Ti", "Ti", "Ti", "Ti", "Ti", "Ti", "Ti", "Ti", "C", "C", "C", "C", "C", "C", "C", "C", "C", "C", "C", "C", "C", "C", "C", "C", "C", "C", "C", "C", "C", "C", "C", "C", "C", "C", "C", "C", "C", "C", "C", "C", "C", "C", "C", "C", "C", "C", "C", "C", "C", "C", "C", "C", "C", "C", "C", "C", "C", "C", "C", "C", "C", "C", "C", "C", "C", "C", "C", "C", "C", "C", "C", "C", "C", "C", "C", "C", "C", "C", "C", "C", "C", "C", "C", "C", "C", "C", "C", "C", "C", "C", "C", "C", "C", "C", "C", "C", "C", "C", "C", "C", "C", "C", "C", "C", "C", "C", "C", "C", "C", "C", "C", "C", "C", "C", "C", "C", "C", "C", "C", "C", "C", "C", "C", "C", "C", "C", "C", "C", "Ti", "Ti", "Ti", "Ti", "Ti", "Ti", "Ti", "Ti", "Ti", "Ti", "Ti", "Ti", "Ti", "Ti", "Ti", "Ti", "Ti", "Ti", "Ti", "Ti", "Ti", "Ti", "Ti", "Ti"], "cartesian_positions_angstrom": [[-1.694, -3.089, -11.116], [-6.675, -2.524, -11.113], [-4.194, 1.641, -11.074], [-1.674, -0.046, -11.046], [-4.271, -4.176, -10.927], [-4.266, -1.23, -10.908], [-2.455, -4.9, -8.809], [-2.486, -1.787, -8.783], [-4.877, 2.873, -8.747], [-5.088, 0.244, -8.671], [-2.484, 1.174, -8.654], [-5.007, -2.731, -8.543], [-1.234, -1.725, -6.94], [-5.063, -4.447, -6.946], [-3.784, -5.302, -6.93], [-3.808, 1.813, -6.916], [-3.771, -1.766, -6.918], [-5.05, -0.945, -6.914], [-2.525, -0.873, -6.926], [-6.314, -1.772, -6.9], [-2.526, -4.472, -6.855], [-5.038, 2.675, -6.796], [-5.042, -3.548, -5.683], [-3.789, 0.873, -5.681], [-1.257, -2.675, -5.686], [-2.522, 0.014, -5.688], [-5.042, -0.001, -5.676], [-3.765, -2.686, -5.671], [-1.26, 0.886, -5.673], [-2.51, -3.552, -5.67], [-6.305, -2.68, -5.656], [-2.52, -7.098, -5.628], [-1.262, -1.775, -4.41], [-5.034, -4.455, -4.413], [-3.784, -1.778, -4.411], [-2.522, -0.89, -4.413], [-5.047, -0.891, -4.407], [-3.778, 1.783, -4.411], [-3.776, -5.338, -4.411], [-2.518, -4.445, -4.403], [-6.3, -1.779, -4.403], [-5.039, 2.673, -4.391], [-2.518, 0.0, -3.147], [-3.777, -2.67, -3.147], [-5.036, -3.561, -3.147], [-3.777, 0.89, -3.147], [0.0, 0.0, -3.147], [-1.259, -2.67, -3.147], [-2.518, -3.561, -3.147], [-1.259, 0.89, -3.147], [-5.036, 0.0, -3.147], [-6.294, -2.67, -3.147], [-3.777, -5.341, -1.888], [-2.518, -0.89, -1.888], [-3.777, -1.78, -1.888], [-5.036, -4.451, -1.888], [-6.294, -1.78, -1.888], [-5.036, 2.67, -1.888], [-1.259, -1.78, -1.888], [-2.518, -4.451, -1.888], [-3.777, 1.78, -1.888], [-5.036, -0.89, -1.888], [-2.518, -3.561, -0.629], [-1.259, 0.89, -0.629], [-2.518, 0.0, -0.629], [-3.777, -2.67, -0.629], [-5.036, 0.0, -0.629], [-6.294, -2.67, -0.629], [0.0, 0.0, -0.629], [-1.259, -2.67, -0.629], [-5.036, -3.561, -0.629], [-3.777, 0.89, -0.629], [-1.259, -1.78, 0.629], [-2.518, -4.451, 0.629], [-3.777, -5.341, 0.629], [-2.518, -0.89, 0.629], [-3.777, 1.78, 0.629], [-5.036, -0.89, 0.629], [-6.294, -1.78, 0.629], [-5.036, 2.67, 0.629], [-3.777, -1.78, 0.629], [-5.036, -4.451, 0.629], [0.0, 0.0, 1.888], [-1.259, -2.67, 1.888], [-2.518, -3.561, 1.888], [-1.259, 0.89, 1.888], [-5.036, -3.561, 1.888], [-3.777, 0.89, 1.888], [-5.036, 0.0, 1.888], [-6.294, -2.67, 1.888], [-2.518, 0.0, 1.888], [-3.777, -2.67, 1.888], [-6.294, -1.78, 3.147], [-5.036, 2.67, 3.147], [-1.259, -1.78, 3.147], [-2.518, -4.451, 3.147], [-3.777, -1.78, 3.147], [-5.036, -4.451, 3.147], [-3.777, 1.78, 3.147], [-5.036, -0.89, 3.147], [-3.777, -5.341, 3.147], [-2.518, -0.89, 3.147], [-5.036, -0.001, 4.393], [-6.302, -2.674, 4.402], [-5.045, -3.564, 4.404], [-2.521, -7.125, 4.412], [-1.26, -2.666, 4.412], [-1.261, 0.89, 4.412], [-3.781, -2.677, 4.41], [-2.52, -3.556, 4.414], [-2.518, -0.0, 4.415], [-3.776, 0.888, 4.414], [-5.039, -0.914, 5.632], [-6.29, -1.776, 5.662], [-5.044, -4.463, 5.671], [-5.04, 2.673, 5.684], [-3.79, -5.33, 5.675], [-1.256, -1.765, 5.686], [-3.78, -1.78, 5.674], [-2.517, -4.465, 5.683], [-2.522, -0.903, 5.69], [-3.787, 1.792, 5.69], [-5.048, -0.0, 6.799], [-5.042, -3.545, 6.862], [-6.291, -2.687, 6.905], [-2.523, -7.066, 6.917], [-1.243, -2.702, 6.917], [-1.281, 0.875, 6.921], [-2.528, -0.017, 6.93], [-3.785, -2.71, 6.93], [-2.505, -3.561, 6.945], [-3.815, 0.837, 6.943], [-2.56, -5.27, 8.542], [-2.564, -2.044, 8.65], [-4.997, 2.444, 8.685], [-5.223, -0.191, 8.751], [-2.561, 0.906, 8.79], [-5.104, -3.102, 8.816], [-3.295, -3.826, 10.926], [-0.8, 0.349, 10.924], [-3.39, -0.835, 11.047], [-5.893, 1.027, 11.09], [-5.934, -1.934, 11.135], [-3.354, 2.202, 11.133], [-2.56, 0.749, 13.362], [-5.109, 2.605, 13.373], [-5.104, -0.369, 13.385], [-5.061, -3.357, 13.38], [-2.589, -2.2, 13.378], [-2.634, -5.126, 13.361], [-3.34, -0.829, 15.691], [-5.892, 1.024, 15.706], [-5.906, -1.99, 15.69], [-3.348, 2.145, 15.682], [-3.3, -3.779, 15.694], [-0.825, 0.417, 15.683]]}, "structure_relaxed_in_r2scan": {"lattice_angstrom": [[-5.035, 3.561, 0.0], [-2.518, -7.121, 0.0], [1.493, -0.925, 28.917]], "species": ["Ti", "Ti", "Ti", "Ti", "Ti", "Ti", "Ti", "Ti", "Ti", "Ti", "Ti", "Ti", "C", "C", "C", "C", "C", "C", "C", "C", "C", "C", "C", "C", "C", "C", "C", "C", "C", "C", "C", "C", "C", "C", "C", "C", "C", "C", "C", "C", "C", "C", "C", "C", "C", "C", "C", "C", "C", "C", "C", "C", "C", "C", "C", "C", "C", "C", "C", "C", "C", "C", "C", "C", "C", "C", "C", "C", "C", "C", "C", "C", "C", "C", "C", "C", "C", "C", "C", "C", "C", "C", "C", "C", "C", "C", "C", "C", "C", "C", "C", "C", "C", "C", "C", "C", "C", "C", "C", "C", "C", "C", "C", "C", "C", "C", "C", "C", "C", "C", "C", "C", "C", "C", "C", "C", "C", "C", "C", "C", "C", "C", "C", "C", "C", "C", "C", "C", "C", "C", "C", "C", "Ti", "Ti", "Ti", "Ti", "Ti", "Ti", "Ti", "Ti", "Ti", "Ti", "Ti", "Ti", "Ti", "Ti", "Ti", "Ti", "Ti", "Ti", "Ti", "Ti", "Ti", "Ti", "Ti", "Ti"], "cartesian_positions_angstrom": [[-1.586, -3.016, -11.036], [-6.585, -2.464, -11.062], [-4.076, 1.705, -11.015], [-1.584, 0.036, -10.934], [-4.218, -4.058, -10.875], [-4.244, -1.13, -10.886], [-2.414, -4.785, -8.833], [-2.468, -1.7, -8.815], [-4.905, 3.06, -8.709], [-5.071, 0.378, -8.672], [-2.496, 1.192, -8.586], [-4.983, -2.668, -8.484], [-1.248, -1.731, -6.935], [-5.053, -4.463, -6.948], [-3.773, -5.318, -6.908], [-3.815, 1.808, -6.908], [-3.77, -1.76, -6.906], [-5.058, -0.959, -6.955], [-2.528, -0.862, -6.925], [-6.33, -1.795, -6.883], [-2.533, -4.474, -6.856], [-5.052, 2.664, -6.785], [-5.048, -3.555, -5.68], [-3.798, 0.874, -5.682], [-1.266, -2.68, -5.689], [-2.532, 0.018, -5.687], [-5.056, -0.003, -5.688], [-3.778, -2.677, -5.684], [-1.266, 0.892, -5.664], [-2.524, -3.548, -5.679], [-6.314, -2.688, -5.657], [-2.532, -7.111, -5.625], [-1.26, -1.774, -4.414], [-5.036, -4.454, -4.418], [-3.775, -1.782, -4.414], [-2.521, -0.887, -4.415], [-5.033, -0.895, -4.419], [-3.78, 1.772, -4.406], [-3.779, -5.333, -4.4], [-2.513, -4.446, -4.404], [-6.295, -1.779, -4.403], [-5.034, 2.666, -4.384], [-2.518, 0.0, -3.147], [-3.777, -2.67, -3.147], [-5.036, -3.561, -3.147], [-3.777, 0.89, -3.147], [0.0, 0.0, -3.147], [-1.259, -2.67, -3.147], [-2.518, -3.561, -3.147], [-1.259, 0.89, -3.147], [-5.036, 0.0, -3.147], [-6.294, -2.67, -3.147], [-3.777, -5.341, -1.888], [-2.518, -0.89, -1.888], [-3.777, -1.78, -1.888], [-5.036, -4.451, -1.888], [-6.294, -1.78, -1.888], [-5.036, 2.67, -1.888], [-1.259, -1.78, -1.888], [-2.518, -4.451, -1.888], [-3.777, 1.78, -1.888], [-5.036, -0.89, -1.888], [-2.518, -3.561, -0.629], [-1.259, 0.89, -0.629], [-2.518, 0.0, -0.629], [-3.777, -2.67, -0.629], [-5.036, 0.0, -0.629], [-6.294, -2.67, -0.629], [0.0, 0.0, -0.629], [-1.259, -2.67, -0.629], [-5.036, -3.561, -0.629], [-3.777, 0.89, -0.629], [-1.259, -1.78, 0.629], [-2.518, -4.451, 0.629], [-3.777, -5.341, 0.629], [-2.518, -0.89, 0.629], [-3.777, 1.78, 0.629], [-5.036, -0.89, 0.629], [-6.294, -1.78, 0.629], [-5.036, 2.67, 0.629], [-3.777, -1.78, 0.629], [-5.036, -4.451, 0.629], [0.0, 0.0, 1.888], [-1.259, -2.67, 1.888], [-2.518, -3.561, 1.888], [-1.259, 0.89, 1.888], [-5.036, -3.561, 1.888], [-3.777, 0.89, 1.888], [-5.036, 0.0, 1.888], [-6.294, -2.67, 1.888], [-2.518, 0.0, 1.888], [-3.777, -2.67, 1.888], [-6.294, -1.78, 3.147], [-5.036, 2.67, 3.147], [-1.259, -1.78, 3.147], [-2.518, -4.451, 3.147], [-3.777, -1.78, 3.147], [-5.036, -4.451, 3.147], [-3.777, 1.78, 3.147], [-5.036, -0.89, 3.147], [-3.777, -5.341, 3.147], [-2.518, -0.89, 3.147], [-5.035, 0.003, 4.384], [-6.3, -2.67, 4.406], [-5.045, -3.565, 4.4], [-2.523, -7.117, 4.421], [-1.257, -2.666, 4.406], [-1.265, 0.894, 4.411], [-3.782, -2.672, 4.408], [-2.524, -3.552, 4.414], [-2.518, -0.002, 4.413], [-3.776, 0.889, 4.412], [-5.04, -0.906, 5.623], [-6.298, -1.761, 5.659], [-5.048, -4.464, 5.676], [-5.035, 2.67, 5.687], [-3.796, -5.336, 5.683], [-1.259, -1.766, 5.682], [-3.784, -1.78, 5.674], [-2.528, -4.453, 5.677], [-2.521, -0.904, 5.684], [-3.788, 1.788, 5.693], [-5.036, 0.0, 6.784], [-5.041, -3.544, 6.858], [-6.278, -2.658, 6.883], [-2.514, -7.057, 6.955], [-1.238, -2.703, 6.906], [-1.283, 0.867, 6.905], [-2.53, -0.027, 6.925], [-3.796, -2.703, 6.908], [-2.515, -3.554, 6.951], [-3.809, 0.84, 6.938], [-2.587, -5.343, 8.481], [-2.557, -2.076, 8.583], [-5.019, 2.3, 8.68], [-5.186, -0.377, 8.711], [-2.585, 0.816, 8.815], [-5.154, -3.222, 8.835], [-3.348, -3.945, 10.878], [-0.806, 0.249, 10.891], [-3.461, -0.919, 10.934], [-6.005, 0.966, 11.018], [-6.012, -1.982, 11.066], [-3.458, 2.132, 11.04], [-2.551, 0.673, 13.306], [-5.139, 2.598, 13.335], [-5.14, -0.364, 13.332], [-5.097, -3.412, 13.351], [-2.701, -2.197, 13.319], [-2.702, -5.092, 13.308], [-3.441, -0.847, 15.589], [-6.031, 1.081, 15.621], [-6.003, -1.956, 15.579], [-3.441, 2.115, 15.596], [-3.357, -3.84, 15.612], [-0.843, 0.389, 15.603]]}}, {"contact_face": "(10-10)", "contact_strains_percent": [5.1, -6.0], "area_angstrom2": 26.9, "formula": "C76Ti24", "electron_barrier_eV": 4.35, "hole_barrier_eV": 0.95, "interface_energy_J_per_m2": 1.87, "k_mesh": [6, 4, 1], "largest_force_eV_per_angstrom": 0.27, "relaxation_settled": true, "thickest_mixed_layer_angstrom": 0.0, "contact_atoms": 24, "contact_atoms_over_3.6_angstrom_from_the_semiconductors": 16, "structure_from_the_learned_potential": {"lattice_angstrom": [[2.518, 3.561, 0.0], [-5.035, 3.561, 0.0], [2.857, -0.319, 30.863]], "species": ["Ti", "Ti", "Ti", "Ti", "Ti", "Ti", "Ti", "Ti", "C", "C", "C", "C", "C", "C", "C", "C", "C", "C", "C", "C", "C", "C", "C", "C", "C", "C", "C", "C", "C", "C", "C", "C", "C", "C", "C", "C", "C", "C", "C", "C", "C", "C", "C", "C", "C", "C", "C", "C", "C", "C", "C", "C", "C", "C", "C", "C", "C", "C", "C", "C", "C", "C", "C", "C", "C", "C", "C", "C", "C", "C", "C", "C", "C", "C", "C", "C", "C", "C", "C", "C", "C", "C", "C", "C", "Ti", "Ti", "Ti", "Ti", "Ti", "Ti", "Ti", "Ti", "Ti", "Ti", "Ti", "Ti", "Ti", "Ti", "Ti", "Ti"], "cartesian_positions_angstrom": [[-2.521, 3.158, -12.822], [-0.107, 1.464, -12.338], [-2.504, 5.788, -12.098], [-0.283, 4.296, -11.754], [-3.631, 3.876, -10.178], [1.282, 3.069, -9.872], [-1.258, 2.436, -9.823], [-1.143, 4.964, -8.904], [-2.622, 3.447, -8.27], [0.06, 3.428, -8.208], [0.043, 0.055, -8.204], [1.191, 4.43, -8.188], [-3.742, 4.471, -8.161], [-2.518, 2.661, -6.946], [0.001, 2.645, -6.939], [-1.264, 1.773, -6.929], [1.291, 1.789, -6.928], [-2.487, 6.231, -6.922], [-1.253, 5.362, -6.848], [0.004, 3.55, -5.669], [-2.516, 3.567, -5.671], [-3.762, 4.461, -5.67], [-1.254, 4.442, -5.669], [1.253, 4.446, -5.665], [0.007, 0.02, -5.66], [0.0, 2.669, -4.409], [-2.516, 2.677, -4.407], [-1.263, 1.781, -4.404], [1.264, 1.782, -4.407], [-2.513, 6.234, -4.404], [-1.253, 5.338, -4.395], [-2.518, 3.561, -3.147], [-1.259, 4.451, -3.147], [-2.518, 7.121, -3.147], [-3.777, 4.451, -3.147], [0.0, 3.561, -3.147], [-1.259, 0.89, -3.147], [-1.259, 5.341, -1.888], [-2.518, 2.67, -1.888], [-3.777, 5.341, -1.888], [-2.518, 6.231, -1.888], [-1.259, 1.78, -1.888], [0.0, 2.67, -1.888], [-2.518, 3.561, -0.629], [-1.259, 4.451, -0.629], [-2.518, 7.121, -0.629], [-3.777, 4.451, -0.629], [0.0, 3.561, -0.629], [1.259, 4.451, -0.629], [-1.259, 5.341, 0.629], [-2.518, 2.67, 0.629], [-3.777, 5.341, 0.629], [-2.518, 6.231, 0.629], [-1.259, 1.78, 0.629], [0.0, 2.67, 0.629], [-2.518, 3.561, 1.888], [-1.259, 4.451, 1.888], [-2.518, 7.121, 1.888], [-3.777, 4.451, 1.888], [0.0, 3.561, 1.888], [1.259, 4.451, 1.888], [-1.259, 5.341, 3.147], [-2.518, 2.67, 3.147], [-3.777, 5.341, 3.147], [-2.518, 6.231, 3.147], [-1.259, 1.78, 3.147], [0.0, 2.67, 3.147], [2.511, 3.554, 4.405], [1.256, 4.438, 4.405], [-2.511, 3.57, 4.407], [-3.778, 4.441, 4.403], [-1.25, 4.459, 4.408], [0.002, 3.56, 4.405], [0.006, 2.641, 5.581], [1.239, 1.774, 5.665], [-2.5, 2.684, 5.666], [-2.541, 6.227, 5.671], [-1.252, 1.792, 5.675], [-1.247, 5.369, 5.678], [2.491, 3.551, 6.901], [-2.443, 3.592, 6.919], [-3.811, 4.399, 6.945], [-1.309, 4.584, 6.944], [-1.146, 1.009, 7.005], [-0.102, 3.051, 7.636], [-2.507, 2.021, 8.558], [-2.528, 4.942, 8.61], [-0.135, 0.575, 8.919], [-0.962, 3.717, 10.488], [1.256, 2.225, 10.841], [-3.654, 2.986, 11.08], [-1.248, 1.296, 11.565], [-2.256, 4.674, 12.984], [0.114, 3.002, 13.376], [0.227, 0.249, 13.786], [-2.498, 2.177, 14.001], [1.593, 1.957, 15.603], [-1.13, 3.883, 15.818], [-1.018, 1.129, 16.23], [-3.683, 3.02, 16.616]]}, "structure_relaxed_in_r2scan": {"lattice_angstrom": [[2.518, 3.561, 0.0], [-5.035, 3.561, 0.0], [2.535, 0.012, 30.669]], "species": ["Ti", "Ti", "Ti", "Ti", "Ti", "Ti", "Ti", "Ti", "C", "C", "C", "C", "C", "C", "C", "C", "C", "C", "C", "C", "C", "C", "C", "C", "C", "C", "C", "C", "C", "C", "C", "C", "C", "C", "C", "C", "C", "C", "C", "C", "C", "C", "C", "C", "C", "C", "C", "C", "C", "C", "C", "C", "C", "C", "C", "C", "C", "C", "C", "C", "C", "C", "C", "C", "C", "C", "C", "C", "C", "C", "C", "C", "C", "C", "C", "C", "C", "C", "C", "C", "C", "C", "C", "C", "Ti", "Ti", "Ti", "Ti", "Ti", "Ti", "Ti", "Ti", "Ti", "Ti", "Ti", "Ti", "Ti", "Ti", "Ti", "Ti"], "cartesian_positions_angstrom": [[-2.477, 3.081, -12.731], [0.044, 1.33, -12.277], [-2.33, 5.628, -11.918], [-0.1, 4.12, -11.857], [-3.628, 3.879, -10.13], [1.344, 3.004, -9.785], [-1.259, 2.422, -9.934], [-1.024, 4.934, -8.914], [-2.592, 3.473, -8.271], [0.057, 3.428, -8.183], [0.059, 0.06, -8.186], [1.198, 4.441, -8.204], [-3.743, 4.497, -8.155], [-2.505, 2.67, -6.958], [0.007, 2.638, -6.928], [-1.261, 1.766, -6.925], [1.298, 1.794, -6.911], [-2.484, 6.253, -6.92], [-1.258, 5.366, -6.87], [-0.003, 3.549, -5.667], [-2.502, 3.569, -5.669], [-3.754, 4.451, -5.66], [-1.247, 4.456, -5.675], [1.253, 4.443, -5.666], [0.006, 0.02, -5.654], [0.002, 2.665, -4.406], [-2.51, 2.67, -4.413], [-1.258, 1.778, -4.407], [1.269, 1.784, -4.404], [-2.507, 6.233, -4.406], [-1.251, 5.34, -4.398], [-2.518, 3.561, -3.147], [-1.259, 4.451, -3.147], [-2.518, 7.121, -3.147], [-3.777, 4.451, -3.147], [0.0, 3.561, -3.147], [-1.259, 0.89, -3.147], [-1.259, 5.341, -1.888], [-2.518, 2.67, -1.888], [-3.777, 5.341, -1.888], [-2.518, 6.231, -1.888], [-1.259, 1.78, -1.888], [0.0, 2.67, -1.888], [-2.518, 3.561, -0.629], [-1.259, 4.451, -0.629], [-2.518, 7.121, -0.629], [-3.777, 4.451, -0.629], [0.0, 3.561, -0.629], [1.259, 4.451, -0.629], [-1.259, 5.341, 0.629], [-2.518, 2.67, 0.629], [-3.777, 5.341, 0.629], [-2.518, 6.231, 0.629], [-1.259, 1.78, 0.629], [0.0, 2.67, 0.629], [-2.518, 3.561, 1.888], [-1.259, 4.451, 1.888], [-2.518, 7.121, 1.888], [-3.777, 4.451, 1.888], [0.0, 3.561, 1.888], [1.259, 4.451, 1.888], [-1.259, 5.341, 3.147], [-2.518, 2.67, 3.147], [-3.777, 5.341, 3.147], [-2.518, 6.231, 3.147], [-1.259, 1.78, 3.147], [0.0, 2.67, 3.147], [2.513, 3.557, 4.405], [1.26, 4.44, 4.408], [-2.506, 3.568, 4.406], [-3.773, 4.438, 4.402], [-1.247, 4.458, 4.408], [0.001, 3.558, 4.415], [0.012, 2.65, 5.611], [1.24, 1.766, 5.665], [-2.509, 2.688, 5.666], [-2.542, 6.223, 5.661], [-1.261, 1.786, 5.693], [-1.257, 5.372, 5.666], [2.49, 3.524, 6.899], [-2.452, 3.572, 6.944], [-3.828, 4.398, 6.929], [-1.311, 4.586, 6.922], [-1.179, 0.985, 7.011], [-0.226, 3.078, 7.656], [-2.511, 2.029, 8.666], [-2.593, 5.002, 8.529], [-0.145, 0.574, 8.878], [-1.121, 3.877, 10.585], [1.108, 2.368, 10.673], [-3.793, 3.112, 11.019], [-1.266, 1.361, 11.476], [-2.485, 4.852, 12.929], [0.025, 3.119, 13.352], [0.142, 0.342, 13.774], [-2.6, 2.295, 13.808], [1.411, 2.142, 15.609], [-1.33, 4.095, 15.639], [-1.213, 1.318, 16.061], [-3.733, 3.137, 16.485]]}}], "run_times": ["structure search with the learned potential PET-MAD, 4 runs (100 to 186 atoms): 592 to 1,007 s each on 16 vCPUs (AMD EPYC).", "r²SCAN relaxation in our DFT code, 4 runs (100 to 186 atoms): 128 to 613 s each on 16 vCPUs (AMD EPYC).", "r²SCAN single point in our DFT code (186 atoms): 978 s on 16 vCPUs (Intel Xeon).", "r²SCAN single point in our DFT code, 3 runs (100 to 156 atoms): 41 to 70 s each on 16 vCPUs (AMD EPYC)."]}